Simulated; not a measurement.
{"formula": "BaSnF4", "space_group": "R-3m", "property": "relaxed structure and formation energy", "method": {"name": "r²SCAN", "program": "dft", "known_error": "On oxides and halides in our tests, it missed measured formation enthalpies by 0.07 eV per atom and volumes by 1% on average. Its competing phases and elements may have used any of our builds. Put on one zero, their energies agreed within 0.13 meV per atom in nine of ten, but about one magnetic run in fifty ended in another state."}, "notes": ["A learned potential took the relaxation's first steps, and DFT finished it. No distortion of lower symmetry was looked for, except any that an order of spins or orbitals brings, so the crystal may be unstable against one.", "The values with spin–orbit coupling rest on a further run, with no atom moved. All the others leave it out.", "The hull is built from a list of measured and predicted phases of these elements, in the same method. Most of those were relaxed by a learned potential and then loosely by DFT, which in a few left the potential's cell as it was.", "A label such as F1 counts that element's sites, in the structure's order.", "The formation energy is relative to bcc Ba, grey Sn and F₂ molecules.", "The relaxed crystal is itself among the listed phases, one from the Materials Project.", "The gap of a halide in r²SCAN is typically 25 to 35% too narrow, by our tests."], "structure": {"cell": {"a": 4.273, "c": 20.582}, "sites": [["Ba", "3a", 0, 0, 0], ["Sn", "3b", 0, 0, 0.5], ["F", "6c", 0, 0, 0.1303], ["F", "6c", 0, 0, 0.3794]], "relaxed_in": "r²SCAN", "before_relaxation": {"source": "a calculated one from the Materials Project", "space_group": "R-3m", "cell": {"a": 4.324, "c": 20.932}, "sites": [["Ba", "3a", 0, 0, 0], ["Sn", "3b", 0, 0, 0.5], ["F", "6c", 0, 0, 0.13], ["F", "6c", 0, 0, 0.3799]]}}, "values": {"formation_energy_eV_per_atom": -3.21, "energy_above_hull_meV_per_atom": 128, "cohesive_energy_eV_per_atom": 4.68, "band_gap_eV": 4.03, "gap_is_direct": false, "least_direct_gap_eV": 4.28, "density_g_per_cm3": 5.08, "volume_Å3_per_atom": 18.08, "magnetic_order": "none", "formation_energy_with_spin_orbit_eV_per_atom": -3.204, "band_gap_with_spin_orbit_eV": 4.0, "least_direct_gap_with_spin_orbit_eV": 4.24, "dimensions_of_bonding": 3, "is_polar": false, "nearest_neighbours_Å": {"Sn–F": 2.48, "Ba–F": 2.64}, "neighbours": {"Ba": "8 F (6 at 2.64 and 2 at 2.68 Å) [BaF₈ cube]", "Sn": "8 F (2 at 2.48 and 6 at 2.58 Å) [SnF₈ cube]", "F1": "3 Sn at 2.58 Å and 1 Ba at 2.68 Å", "F2": "1 Sn at 2.48 Å and 3 Ba at 2.64 Å"}, "lowest_mixture_of_other_formulas": [{"formula": "BaSn2F6", "space_group": "P-1", "share_of_atoms": 0.75, "formation_energy_eV_per_atom": -3.021, "structure_is_by_analogy": true}, {"formula": "BaF2", "space_group": "Fm-3m", "share_of_atoms": 0.25, "formation_energy_eV_per_atom": -4.183, "structure_is_from": "the Materials Project"}], "energy_above_that_mixture_meV_per_atom": 101}, "measured": ["Measured on BaSnF4 (tetragonal, P4/nmm): density 5.15 g/cm³ (X-ray density)."], "notes_on_the_results": {"notes": ["Through its 8 F, Ba shares edges with 6 Ba and 6 Sn. Through its 8 F, Sn shares edges with 6 Ba and 6 Sn.", "The crystal lies 128 meV per atom above another structure of this formula, one from the Materials Project in space group P4/nmm. That structure has a formation energy of −3.338 eV per atom and 17.4 Å³ per atom, and is listed with 12 atoms in its primitive cell. On its own mesh of k-points, that structure's gap is 4.0 eV in r²SCAN. The Materials Project or the COD lists a sample in that space group.", "No moments survive from a start with parallel spins.", "The band gap is indirect, from a point near k = (0.32, 0.32, 0) to the zone-boundary point k = (0, 0, 1.5). The least direct gap lies at the zone-boundary point k = (0.5, 0, 0.5). Here k is in the reciprocal axes of the conventional cell."]}, "run_times": {"relaxation_and_ground_state": ["The learned potential PET-MAD, first guess at the structure, which DFT may not use (6 atoms): 18 s on 4 vCPUs (AMD EPYC).", "r²SCAN single point, 2 runs (6 atoms): 5 s (108 k-points, spin-polarised) and 8 s (64 k-points) on 4 vCPUs (Intel Xeon).", "r²SCAN relaxation, 2 runs (6 atoms): 9 s (108 k-points, 5 steps) and 17 s (392 k-points, 2 steps) on 4 vCPUs (Intel Xeon).", "r²SCAN single point with band energies, 3 runs (6 atoms, 108 k-points): from 4 s (bands at 26 k-points) to 15 s (bands at 69 k-points) on 4 vCPUs, summing to 33 s.", "r²SCAN+SOC single point with band energies (6 atoms, 64 k-points, bands at 9 k-points): 15 s on 4 vCPUs (Intel Xeon).", "Together these used 7.0 vCPU-minutes."]}}